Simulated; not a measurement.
{"property": "XPS core-level shifts at a defect", "host": "bulk 2H-WS₂", "formula": "WS2", "space_group": "P6_3/mmc", "defect": "C on a site of S next to an interstitial H", "symbol": "C_S–H_i(-1)", "charge": -1, "series": ["Core-level shifts of C in bulk 2H-WS₂", "Core-level shifts of the host's atoms around a guest on a site of S next to an interstitial H in bulk 2H-WS₂"], "method": "Every value is calculated by DFT, and not measured, in the plane-wave PAW program VASP 6.6.1. The cell has 120 sites, on the measured lattice (Schutte et al., Journal of Solid State Chemistry, 1987, doi:10.1016/0022-4596(87)90057-0), with one mean-value k-point, a cutoff of 410 eV and the PAW files C, H, S_GW and W_sv. The start is the lowest state of this charge in an earlier search of many sites, shapes and spins, in r²SCAN and HSE06. Its relaxation is in the meta-GGA r²SCAN, as a closed shell. That state's bonds, charges and core levels are used to choose at most three atoms, within 5.5 Å of the defect. On that structure, r²SCAN, the screened hybrid HSE06 and the GGA PBEsol give each one's binding energy as the difference of two total energies (ΔSCF), without and with a whole core hole. Its electron leaves the cell, the valence electrons relax, and the atoms and the other core electrons are held. The hole has no spin, and there is no spin–orbit coupling. Such an energy holds a constant of the PAW file, so only its shift is given, from a reference in the same supercell. Our own code aligns each cell with the perfect one by its far atoms' core levels, and takes out the potential of a charged defect's images, as Kumagai and Oba's point charges (Phys. Rev. B 89, 195205) in the crystal's calculated static permittivity. Bader charges are from critic2, with the smooth valence density summed in the whole density's basins, so they can differ from all-electron ones. The warm-ups start from neutral atoms' density, which in a charged cell draws a harmless warning from VASP's mixer (BRMIX).", "definitions": "A positive shift is to a higher binding energy. It's that between two peaks of one sample, with one Fermi level, in the limit of few defects. A defect that moves the Fermi level also moves all the peaks together, which isn't counted. A charged defect's own potential is counted, with no screening by free carriers or by a nearby defect of the other sign. The initial-state part is from the Kohn–Sham core level in the ground state, and the screening part is the rest, which is negative where the electrons screen the hole better than at the reference. The final state is the one that an SCF with a closed shell reached, and there are no satellites, widths or intensities. Few atoms lie beside a dilute defect, so a shift doesn't show that its peak could be seen. A small v is a vacancy.", "lab_check": "This method missed its lab check, whose mark was a mean miss of 25%. On 36 shifts of a host's atom with one or two known bonds changed, r²SCAN's mean miss was 0.63 eV, or 56% of the measured shifts' mean size (59% in HSE06 and 52% in PBEsol). Of the 34 that were measured at 0.3 eV or more, it gave 33 the right sign and 1 almost no shift, but it gave the smaller shift of Si–H in silicon the wrong sign. All are lines of O, C, Si, Ge or As, so no metal's line was checked, and none was measured at a lone defect in a bulk crystal. They are of the same bond at a surface, at an interface or in a film, where its strain, screening and charge differ. Our shift was too large in 13 of the 14 where our defect was charged (mostly O–H), and too small in 15 of the 22 where it was neutral. On 6 shifts between two forms of a guest, mostly in heavily doped or implanted samples, r²SCAN's mean miss was 2.55 eV (89%), with every sign right. Most of that miss is from two shifts in SiO₂ between forms of opposite charge, which it made about 2.5 times too large.", "known_error": "In our tests in r²SCAN, a cell about twice as large moved 35 shifts at 16 charged defects by a mean 0.02 eV (1.5% of their mean size) and at most 0.08, and 12 shifts at 6 neutral ones by a mean 0.04 eV (6%) and at most 0.15, at a deep defect in silicon. A cutoff of 600 eV with harder PAW files for the light elements moved 20 shifts by a mean 0.01 eV (0.7%). Like atoms' core levels in the perfect cells differ by up to 0.04 eV, and mostly by under 0.01, so a shift of under 0.1 eV means little. Searching 61 defects again, with three times the random moves, found a lower state at 7 of their 183 stable charges (4%).", "notes": ["A list of an atom's neighbours stops at twelve or fourteen, and may skip mere contacts, so more atoms can lie within its range of lengths.", "H has no core level.", "In our tests on a few gas molecules, the frozen core of this PAW file for S made S 2p shifts about 6% larger than all-electron ΔSCF's in PySCF."], "lines": [{"line": "C 1s", "atom": "C2", "which": "the defect's own C", "neighbours_in_r²SCAN": "1 H at 1.09 Å and 3 W at 2.11 Å", "Bader_charge_in_r²SCAN_e": -0.96, "against": "the line of C_S(-2) in the same crystal", "shift_eV": {"r²SCAN": 1.18, "HSE06": 1.22, "PBEsol": 1.05}, "agreement_between_methods": "The three methods agree on the sign. They span 0.17 eV, or 15% of their mean size.", "parts_in_r²SCAN_eV": {"initial_state": 0.72, "screening": 0.46}, "alignment_and_images_included_in_r²SCAN_eV": 0.29, "reference_sites_in_r²SCAN": [{"neighbours": "3 W at 2.03 Å", "Bader_charge_e": -1.1}]}, {"line": "W 4f", "atom": "W4", "which": "the W whose bonds the defect changes most, or one of several such, which is on or near a site of its own, 2.1 Å from the nearest part of the defect", "neighbours_in_r²SCAN": "1 C at 2.11 Å and 5 S at 2.40 to 2.41 Å", "Bader_charge_in_r²SCAN_e": 1.43, "against": "the line of W in the perfect crystal", "shift_eV": {"r²SCAN": -0.71, "HSE06": -0.73, "PBEsol": -0.69}, "agreement_between_methods": "The three methods agree on the sign. They span 0.04 eV, or 6% of their mean size.", "parts_in_r²SCAN_eV": {"initial_state": -0.75, "screening": 0.04}, "alignment_and_images_included_in_r²SCAN_eV": -0.33, "reference_sites_in_r²SCAN": [{"neighbours": "6 S at 2.40 Å", "Bader_charge_e": 1.38}]}, {"line": "S 2p", "atom": "S6", "which": "of the S at and around the defect, the one with the largest initial-state shift, which is on or near a site of its own, 2.8 Å from the nearest part of the defect", "neighbours_in_r²SCAN": "3 W at 2.40 Å and 1 C at 2.77 Å", "Bader_charge_in_r²SCAN_e": -0.69, "against": "the line of S in the perfect crystal", "shift_eV": {"r²SCAN": -0.57, "HSE06": -0.58, "PBEsol": -0.54}, "agreement_between_methods": "The three methods agree on the sign. They span 0.04 eV, or 7% of their mean size.", "parts_in_r²SCAN_eV": {"initial_state": -0.58, "screening": 0.01}, "alignment_and_images_included_in_r²SCAN_eV": -0.33, "reference_sites_in_r²SCAN": [{"neighbours": "3 W at 2.40 Å", "Bader_charge_e": -0.69}]}], "structure_in_r²SCAN": {"shape": "One H lies between the sites, with 1 C at 1.09 Å, 3 W at 2.86 Å and 8 S at 3.00 to 3.17 Å. One C lies 0.45 Å from a 3-fold site of S, with 1 H at 1.09 Å and 3 W at 2.11 Å. Those two atoms are 1.09 Å apart.", "largest_force_eV_per_Å": 0.03, "triplet_above_the_closed_shell_at_this_structure_and_k_point_eV": 1.36, "nearest_and_most_shifted_atoms": {"columns": "atom, x, y and z (Å from the defect's middle), Bader charge (e), and initial-state shift (eV; C 1s, S 2p and W 4f) from its own site in the perfect crystal, or for one of the defect's own atoms from its reference", "rows": ["H1 0.000 0.000 0.545 +0.07 –", "C2 0.000 0.000 -0.544 -0.96 +0.72", "W3 -0.001 1.773 -1.695 +1.43 -0.75", "W4 -1.536 -0.885 -1.697 +1.43 -0.75", "W5 1.534 -0.887 -1.697 +1.43 -0.75", "S6 0.000 0.001 -3.318 -0.69 -0.58", "S7 1.562 -0.908 2.936 -0.69 -0.17", "S8 -0.012 1.819 2.936 -0.69 -0.17", "S9 -1.586 -0.907 2.937 -0.69 -0.17", "S10 -1.551 -2.682 -0.103 -0.71 -0.51", "S11 3.098 -0.001 -0.102 -0.71 -0.51", "S12 1.548 2.685 -0.102 -0.71 -0.51", "S13 -3.099 -0.001 -0.103 -0.71 -0.51", "S14 1.552 -2.685 -0.102 -0.71 -0.51", "S15 -1.550 2.687 -0.102 -0.71 -0.51", "W16 -0.001 -3.639 -1.663 +1.37 -0.47", "S17 -1.576 -2.739 -3.234 -0.71 -0.51", "S18 -1.587 2.736 -3.232 -0.71 -0.52", "S19 1.576 -2.741 -3.233 -0.71 -0.52", "S20 -3.162 0.006 -3.234 -0.71 -0.51"]}, "references": {"C_S(-2)": "One C lies 0.49 Å from a 3-fold site of S, with 3 W at 2.03 Å."}, "primitive_cell_Å": ["3.1530 0.0000 0.0000", "-1.5765 2.7306 0.0000", "0.0000 0.0000 12.3230"], "supercell_matrix": [[0, -4, 0], [1, 0, 1], [-5, -3, 0]], "nearest_image_Å": 12.6}, "run_times": ["r²SCAN relaxation in VASP, with core levels and a triplet's single point, 2 runs (120 to 121 atoms): 632 to 663 s each on 16 vCPUs (AMD EPYC).", "r²SCAN relaxation of the perfect cell in VASP, with core levels (120 atoms): 314 s on 16 vCPUs (AMD EPYC).", "r²SCAN single point in VASP, and its Bader charges in critic2, 3 runs (120 to 121 atoms): 212 to 283 s each on 16 vCPUs (AMD EPYC).", "r²SCAN single points without a core hole and with each, in VASP, from a semilocal warm-up, 4 runs (120 to 121 atoms): 238 to 838 s each on 16 vCPUs (AMD EPYC, Intel Xeon).", "HSE06 single point without a core hole, in VASP, from a semilocal warm-up, 3 runs (120 to 121 atoms): 916 to 1,597 s each on 16 vCPUs (AMD EPYC, Intel Xeon).", "HSE06 single point with a core hole, in VASP, from a semilocal warm-up, 6 runs (120 to 121 atoms): 984 to 2,239 s each on 16 vCPUs (AMD EPYC, Intel Xeon).", "PBEsol single points without a core hole and with each, in VASP, from a semilocal warm-up, 4 runs (120 to 121 atoms): 229 to 386 s each on 16 vCPUs (AMD EPYC, Intel Xeon).", "PBEsol single point without a core hole, in VASP, from a semilocal warm-up (120 atoms): 103 s on 16 vCPUs (AMD EPYC)."]}